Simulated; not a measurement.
{"formula": "YFeSbO6", "space_group": "P312", "property": "dielectric response", "method": {"name": "r²SCAN+U (U = 2.5 eV on Fe) finite displacements for the vibrations and the Born charges, by forces and Berry phases, and PBEsol+U (U = 3.5 eV on Fe) perturbation theory for the electronic permittivity, at 0 K, in its magnetic order and averaged over that order's domains", "program": "dft", "known_error": "In our tests on magnetic insulators, nearly all with a U, PBEsol's electronic permittivity on its own structures was typically 17% above the measured one (17 crystals, whose mean errors ran from 5 to 40%), and in CrN, where it stood in as it does here, both permittivities were about 35% above those of one measured film."}, "notes": ["The indices and the reflectance, at normal incidence, hold well below the gap and above the vibrations, and the polarisability is by Clausius and Mossotti's relation. A single permittivity is a mean over directions, and the single index and the reflectance follow from the mean electronic permittivity. The principal indices are listed lowest first, and the birefringence is their spread.", "Tensors have x along a and y in the plane of a and b, and a Born tensor is that of the atom at its site's listed position, with a row for each direction of the field.", "The listed frequencies are harmonic, at Γ and transverse, with each degenerate set given once. Stability away from Γ wasn't calculated.", "The static permittivity is for a cell that keeps its shape, so it leaves out any part from a piezoelectric strain.", "The values leave out spin–orbit coupling.", "The remaining notes are on the crystal's structure and ground state.", "In our tests on oxides, the gap in r²SCAN with a U missed measured ones by 0.5 eV on average, and was about as often too wide as too narrow.", "r²SCAN+U can choose the wrong magnetic order, or give one to a crystal that really has none."], "caution": "Some of these results are doubtful; see the notes after them.", "values": {"static_permittivity": 16.7, "electronic_permittivity": 6.48, "ionic_permittivity": 10.2, "refractive_index": 2.55, "principal_refractive_indices": [2.24, 2.686, 2.686], "birefringence": 0.446, "reflectance_below_the_gap": 0.19, "electronic_polarisability_Å3_per_formula_unit": 17.2, "static_permittivity_tensor": [[18.4, 0, 0], [0, 18.4, 0], [0, 0, 13.4]], "electronic_permittivity_tensor": [[7.21, 0, 0], [0, 7.21, 0], [0, 0, 5.02]], "born_charges_e": [{"site": "Y", "mean": 4.52, "tensor": [[4.15, 0, 0], [0, 4.15, 0], [0, 0, 5.27]]}, {"site": "Fe", "mean": 3.65, "tensor": [[4.18, 0, 0], [0, 4.18, 0], [0, 0, 2.59]]}, {"site": "Sb", "mean": 4.67, "tensor": [[5.71, 0, 0], [0, 5.71, 0], [0, 0, 2.59]]}, {"site": "O", "mean": -2.14, "tensor": [[-2.31, -0.46, 0.05], [-0.47, -2.37, -0.72], [0.22, -0.86, -1.74]]}], "infrared_active_frequencies_cm-1": [166, 170, 171, 247, 277, 292, 358, 405, 470, 497, 542, 581, 653], "permittivity_that_each_adds": [0.21, 1.58, 2.23, 0.15, 2.03, 0.25, 0.01, 0.68, 2.1, 0.55, 0.18, 0.22, 0.06], "other_optical_frequencies_cm-1": [362, 588, 691], "highest_polar_longitudinal_frequency_cm-1": 667}, "structure": {"cell": {"a": 5.123, "c": 4.897}, "sites": [["Y", "1a", 0, 0, 0], ["Fe", "1d", "1/3", "2/3", 0.5], ["Sb", "1f", "2/3", "1/3", 0.5], ["O", "6l", 0.0048, 0.3647, 0.279]], "relaxed_in": "r²SCAN+U (U = 2.5 eV on Fe)", "starting_structure": "a calculated one, made by putting other elements into a structure from the Materials Project or the Crystallography Open Database and relaxing it with the learned potential PET-OMat"}, "ground_state": {"method": "r²SCAN+U", "program": "dft", "energy_above_hull_meV_per_atom": 80, "magnetic_order": "ferromagnetic", "kind_of_order_is_decided_in_this_method": false}, "notes_on_the_results": {"notes": ["Perturbation theory here doesn't take r²SCAN with spin, so the electronic permittivity is PBEsol+U's, on the same structure. HSE06 gave no electronic permittivity. In HSE06 the crystal doesn't keep its magnetic order. So PBEsol stood in for HSE06, with a U of 3.5 eV on Fe. In our tests PBEsol+U's value was 8 to 34% above HSE06's in seven magnets, and 81% in one with a narrow gap, so it doesn't compare well with another crystal's in HSE06.", "Of the 10.2 that the ions add to the mean permittivity, 2.23 comes from the vibration at 171 cm⁻¹ (kinetic energy 75% Y and 12% Sb), 2.10 from that at 470 cm⁻¹ (85% O and 13% Fe) and 2.03 from that at 277 cm⁻¹ (80% O and 19% Sb). The lowest vibration that adds 0.1 or more is at 166 cm⁻¹ (43% Fe, 31% Sb and 23% O), and adds 0.21. The polar vibrations' mean frequency, weighted by what each adds and taken over inverse squares, is 234 cm⁻¹.", "The lowest optical vibration's kinetic energy is 43% Fe, 31% Sb and 23% O, and the highest one's 100% O.", "With so narrow a gap the electronic permittivity can be far off.", "For comparison, the crystal was relaxed again and calculated wholly in PBEsol, with a U of 3.5 eV on Fe. Its volume there is 0.6% smaller, and its space group is C2. Its gap on the k-mesh is then 0.56 eV. That gives a mean electronic permittivity of 6.30 and a static one of 18.7, with the lowest vibration at 146 cm⁻¹. That relaxation, and any run in PBEsol with phonons or Berry phases, count in this record's times, but not in its values.", "The remaining notes are on the crystal's structure and ground state.", "The magnetic order is undecided, since the lowest states are too close to rank with confidence.", "A distortion to a lower symmetry strains the crystal by up to 2.8% and shifts atoms by up to 0.08 Å, which is averaged out in the structure that is given."]}, "run_times": {"this_property": ["r²SCAN+U finite-difference Γ-point phonons with their ground state (9 atoms, 360 k-points, spin-polarised): 5.8 min on 16 vCPUs (Intel Xeon).", "r²SCAN+U single point with Berry-phase polarisation, 28 runs (9 atoms, 8×8×8 k-mesh, spin-polarised): 24 to 73 s each on 16 vCPUs (Intel Xeon), summing to 19 min.", "HSE06 single point (9 atoms, 72 k-points, spin-polarised): 16 min on 16 vCPUs (Intel Xeon).", "PBEsol+U single point, 13 runs (9 atoms, spin-polarised): from 9 s (48 k-points, light settings) to 50 s (384 k-points) on 4 vCPUs (Intel Xeon), summing to 4.7 min.", "PBEsol+U search for the lowest filling of the orbitals, 3 runs (9 atoms, 3×3×3 k-mesh, spin-polarised, light settings): 8 to 13 s each on 4 vCPUs (Intel Xeon), summing to 31 s.", "PBEsol+U single point with band energies, 2 runs (9 atoms, 360 k-points, bands at 294 k-points, spin-polarised): 26 to 27 s each on 16 vCPUs (Intel Xeon).", "PBEsol+U single point with band energies, 2 runs (9 atoms, 360 k-points, bands at 15 k-points, spin-polarised): 43 to 46 s each on 4 vCPUs (Intel Xeon).", "PBEsol+U DFPT permittivity and Born charges with their ground state (9 atoms, 360 k-points, further k-points of its own for the field's response, spin-polarised): 79 s on 16 vCPUs (Intel Xeon).", "PBEsol+U relaxation (9 atoms, 180 k-points, spin-polarised, 10 steps): 33 s on 16 vCPUs (Intel Xeon).", "PBEsol+U DFPT Γ-point phonons, permittivity and Born charges with their ground state (9 atoms, 360 k-points, further k-points of its own for the field's response, spin-polarised): 2.9 min on 16 vCPUs (Intel Xeon).", "Together these used 13 vCPU-hours."]}}